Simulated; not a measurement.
{"formula": "Sr2UP3", "space_group": "C2/m", "property": "refractive index and optical absorption", "method": {"name": "r²SCAN+rVV10 by independent particles, moved to HSE06's gap, without excitons, local fields, phonons or spin–orbit coupling", "program": "dft", "known_error": "We have no test on magnets, and in our tests on 54 other crystals with direct gaps over 1.2 eV, it missed the refractive index measured below the gap by 3% on average."}, "notes": ["In a magnet one shift for all transitions is crude, and those within an ion's own shell, which colour many such crystals, are missing. With uranium, spin–orbit coupling could lower the edge by anything from almost nothing to about 1.2 eV, and no value from this spectrum is corrected for that. If p, d or f levels of uranium form a band edge, spin–orbit coupling mixes them, which can brighten a weak or forbidden transition, though not one that parity forbids, and can shrink the spread between polarisations. r²SCAN+rVV10 misplaces the f levels of uranium, so the transitions from or to them are unreliable.", "Spin–orbit coupling, which is left out, splits a partly filled f shell, and may change the gap and this spectrum markedly.", "The onsets share the error of HSE06's gap. We have no test on such magnets, and in our tests on four magnetic dioxides of actinides HSE06 missed the measured gap by 0.3 eV on average.", "Coordinates of k are in the reciprocal axes of the conventional cell.", "The remaining notes are on the crystal's structure and ground state.", "A partly filled 5f shell has several states in r²SCAN, and a calculation can end in one that is up to 0.1 eV per atom above the lowest, with another gap and another ranking of the magnetic orders.", "The ground state's moments on uranium are the spins alone, without the orbital moments that spin–orbit coupling brings. The real moments on uranium, and their order, may be quite different, or they may vanish.", "With spin–orbit coupling a gap in r²SCAN+rVV10 is usually too narrow, so it needn't be nearer the real one than the gap without.", "r²SCAN+rVV10 can choose the wrong magnetic order, or give one to a crystal that really has none."], "caution": "The crystal's structure or ground state is in some doubt; see the notes after the results.", "structure": {"cell": {"a": 7.275, "b": 12.601, "c": 7.334, "beta": 109.43}, "sites": [["Sr", "2a", 0, 0, 0], ["Sr", "2d", 0, 0.5, 0.5], ["Sr", "4g", 0, 0.3389, 0], ["U", "4h", 0, 0.1675, 0.5], ["P", "4i", 0.2122, 0, 0.7175], ["P", "8j", 0.2461, 0.1808, 0.2828]], "relaxed_in": "r²SCAN+rVV10", "starting_structure": "a calculated one from the Alexandria database"}, "values": {"refractive_index_at_long_wavelengths": 3.18, "electronic_permittivity": 10.1, "refractive_index_at_589_nm": 3.95, "refractive_index_at_589_nm_by_polarisation": {"at 5° from a": 4.01, "nearly perpendicular to the ab plane": 3.8, "along b": 4.14}, "birefringence_at_long_wavelengths": 0.237, "birefringence_at_589_nm": 0.341, "abbe_number": null, "onset_of_direct_absorption_at_1_per_μm_eV": 1.62, "onset_above_band_gap_eV": 0.09, "onset_of_direct_absorption_at_10_per_μm_eV": 1.84, "direct_absorption_at_589_nm_per_μm": 33, "efficiency_of_an_ideal_solar_cell_0.5_μm_thick_by_direct_absorption_percent": 28.4}, "ground_state": {"method": "r²SCAN+rVV10", "program": "dft", "energy_above_hull_meV_per_atom": 0, "magnetic_order": "antiferromagnetic"}, "notes_on_the_results": {"notes": ["Every transition is moved up by 0.53 eV, which makes the least direct gap 1.58 eV, as in HSE06. The band gap in HSE06 is 1.54 eV, and without phonons nothing is absorbed between the two.", "The transition across r²SCAN+rVV10's least direct gap, at a point near k = (0.42, 0.3, −0.55), is forbidden or nearly so: its Kane energy 2|p|²/m is under 0.01 eV. The first transition at that point whose mean Kane energy is 1 eV or more lies 1.92 eV higher.", "Some polarisation reaches 1 per μm at 1.59 eV, and at 1.69 eV all of them do, a spread of 0.11 eV. The first polarisation lies at 53° from a and the last at 4° from a, 57° apart.", "Up to 9 eV, the mean ε₂, smoothed by 0.1 eV, has peaks of 12 at 2.1 eV and 7.3 at 7.1 eV.", "Light of 589 nm lies above the direct gap, so the index there is the real part of a complex one, which we haven't tested and which can change fast with the wavelength. The mean index doesn't rise from 656 nm to 486, where it is 4.35 and 3.47, so it has no Abbe number.", "Sunlight (AM1.5G) offers 27.8 mA/cm² above the band gap of 1.54 eV, of which a film 500 nm thick on a mirror, with no reflection at its front, absorbs 25.0. With only the radiative loss of a perfect absorber with that gap, a film's efficiency would be 28.4%.", "The remaining notes are on the crystal's structure and ground state.", "At its size, the gap in r²SCAN+rVV10 is typically 20 to 40% too narrow, by our tests, and can be under half the real one."]}, "run_times": {"this_property": ["HSE06 single point with band energies (12 atoms, 3×3×3 k-mesh, bands at 8 k-points, spin-polarised): 6.3 min on 16 vCPUs (AMD EPYC).", "PBEsol+U single point, with its SCF unconverged (12 atoms, 8 k-points, spin-polarised): 47 s on 4 vCPUs (AMD EPYC).", "PBEsol+U single point, 2 runs (12 atoms, 8 k-points, spin-polarised): 27 s to 2.4 min each on 4 vCPUs (AMD EPYC).", "PBEsol+U search for the lowest filling of the orbitals (12 atoms, 8 k-points, spin-polarised, light settings): 2.3 min on 4 vCPUs (AMD EPYC).", "HSE06 single point with band energies, with its SCF unconverged, 2 runs (12 atoms, 3×3×3 k-mesh, bands at 8 k-points, spin-polarised): 69 to 77 s each on 16 vCPUs (AMD EPYC).", "r²SCAN+rVV10 single point with independent-particle optics, 2 runs (12 atoms, 5×5×5 k-mesh, spin-polarised): 78 s (1 k-point for the optics, 63 empty bands) and 7.7 min (102 empty bands, k·p interpolation between the k-points) on 16 vCPUs.", "Together these used 5.1 vCPU-hours."]}}